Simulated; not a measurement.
{"formula": "SrMo2O5(SeO3)2", "space_group": "P-1", "property": "band gap under pressure", "method": {"name": "r²SCAN+rVV10, from cells of slightly less and more volume with the shape and atoms relaxed, at 0 K", "program": "dft", "known_error": "In our tests of r²SCAN on nine mostly stiff crystals without moments, the gap's dE/d ln V was on average 1.0 eV from the measured one and its dE/dP 7 meV per GPa, though a soft crystal's error per GPa can be many times that."}, "notes": ["Its molecules, chains or layers are only weakly bound to one another, so the modulus, and any slope per GPa, is rough.", "The remaining notes are on the crystal's structure and ground state.", "The gap in r²SCAN+rVV10 is typically 20 to 30% too narrow, by our tests."], "values": {"gap_slope_with_pressure_meV_per_GPa": -94.0, "gap_slope_with_log_volume_eV": 3.07, "least_direct_gap_slope_with_log_volume_eV": 2.89, "hydrostatic_bulk_modulus_GPa": 32.7}, "structure": {"cell": {"a": 7.782, "b": 8.14, "c": 8.801, "alpha": 83.16, "beta": 65.33, "gamma": 66.4}, "sites": [["Sr", "2i", 0.0748, 0.2241, 0.4748], ["Mo", "2i", 0.2232, 0.9664, 0.0503], ["Mo", "2i", 0.2301, 0.3736, 0.8031], ["Se", "2i", 0.256, 0.5508, 0.1455], ["Se", "2i", 0.2687, 0.7699, 0.6843], ["O", "2i", 0.0984, 0.5217, 0.0647], ["O", "2i", 0.1063, 0.9027, 0.8713], ["O", "2i", 0.1199, 0.7809, 0.1948], ["O", "2i", 0.14, 0.6293, 0.7153], ["O", "2i", 0.1703, 0.4846, 0.3384], ["O", "2i", 0.1864, 0.8967, 0.5476], ["O", "2i", 0.2335, 0.1691, 0.9248], ["O", "2i", 0.2598, 0.0296, 0.2091], ["O", "2i", 0.2769, 0.2803, 0.6176], ["O", "2i", 0.4506, 0.802, 0.9293], ["O", "2i", 0.4537, 0.3881, 0.7779]], "relaxed_in": "r²SCAN+rVV10", "starting_structure": "a measured one from the Crystallography Open Database"}, "ground_state": {"method": "r²SCAN+rVV10", "program": "dft", "energy_above_hull_meV_per_atom": 0, "band_gap_eV": 2.75, "magnetic_order": "none"}, "notes_on_the_results": {"notes": ["With 2% less and more volume (steps of 0.02 in ln V), and the shape and atoms relaxed, the pressure changes by +0.73 and −0.57 GPa, which is a bulk modulus of 32.7 GPa. Each 1% of volume changes a by 0.51%, b by 0.06% and c by 0.18%, and the angles too.", "The r²SCAN+rVV10 gap changes by −64 meV when squeezed and by +59 meV when stretched, so dE/d ln V is 3.07 eV and dE/dP is −94.0 meV per GPa.", "The least direct gap changes by −60 meV when squeezed and by +55 meV when stretched, so its dE/d ln V is 2.89 eV and its dE/dP is −88.5 meV per GPa."]}, "run_times": {"this_property": ["r²SCAN+rVV10 relaxation in a fixed cell, 11 runs (32 atoms, 100 k-points): from 38 s (1 step) to 2.0 min (7 steps) on 16 vCPUs (AMD EPYC), summing to 15 min.", "r²SCAN+rVV10 single point with band energies, 3 runs (32 atoms, 3×3×3 k-mesh, bands at 52 k-points): 20 to 23 s each on 16 vCPUs (AMD EPYC), summing to 65 s.", "Together these used 4.2 vCPU-hours."]}}